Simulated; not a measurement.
{"property": "binding energies and charge levels of a defect pair", "host": "anatase TiO₂", "formula": "TiO2", "space_group": "I4_1/amd", "defect": "Mg on a site of Ti next to an interstitial H", "symbol": "Mg_Ti–H_i", "method": "The defects' values and the gaps are calculated by DFT, and not measured. The main ones are the hybrid HSE06's, with r²SCAN's beside them where those were obtained. The program is the DFT code, a plane-wave PAW code, at 420 eV, with one mean-value k-point in each supercell. In every functional the cell is held at r²SCAN's lattice, and the host's sites and the distances between them are r²SCAN's. At each charge r²SCAN relaxed many starts in the small cell (sites, bonds made or broken, spins and random moves), and the best of those in the main cell. HSE06 then relaxed the best few at the charges that might be stable, with further starts where a carrier might settle on one atom. Charged cells have Kumagai and Oba's correction (Phys. Rev. B 89, 195205), by our own code, with the static permittivity. Band edges are the perfect crystal's in the same functional, a hybrid's from a coarse mesh plus r²SCAN's change to a fine one, and they aren't shifted to the measured gap. As a check of the size, r²SCAN's lowest structures were relaxed again in the large cell. There is no spin–orbit coupling, dispersion term or vibrational energy. Each run's spin is collinear and fixed. Open shells with no net spin were tried only on dangling bonds in a covalent crystal, or where some moments had turned over by themselves. Holes on separate anions were mostly tried only with parallel spins, so their net spin is undecided.", "known_error": "Against 60 measured levels of pairs, most of them in Si and none a deep one in an oxide, this method's HSE06 missed by 0.09 eV on average and by at most 0.42, so close levels or spins may be in the wrong order, and 14 of the 60 came out metastable or at or beyond a band's edge. Against 18 measured binding energies HSE06 missed by 0.21 eV on average and by at most 0.74, nearly always binding too strongly. Other functionals' values weren't checked against measurements. Levels in wide-gap oxides and nitrides are probably less sure, since they move with the share of exact exchange. The large cell moved about 95% of r²SCAN's levels and bindings by 0.09 eV or less, though it tends to move a layered host's further. Searching 61 defects again, with three times the random moves, found a lower state in HSE06 for 5 of them, by 0.2 to 0.5 eV, and at 7 of 183 stable charges.", "definitions": "The two parts are nearest neighbours of their kinds of site, and an interstitial lies beside its partner or on an atom beside it. A binding energy is the separate parts' energy less the pair's, so it's positive where they attract. At a fixed charge the parts share it in the cheapest way that their counted states allow, which may leave a hole (h⁺) or an electron (e⁻) to the crystal. At a given Fermi level each has its own stable charge, and electrons come and go at that level. A neutral defect is the lowest of its neutral state and its charged ones with their carriers given to the crystal, at the band's edge or self-trapped. Each charge has the lowest sites, shape and spin that were found for it, so a level may join states on unlike sites. Levels are thermodynamic. Stable charges, structures and unlabelled values are HSE06's. A level at or just beyond an edge is of a localised state, and may lie inside the real gap, above all where HSE06's is too narrow. Another functional's values are for the same charges, from its own valence band, and may lie outside its own gap. They're left out where no such state was obtained in it, or its lowest isn't counted. A state isn't counted if a carrier has over 30% of its weight spread on the far half of the atoms, so shallow, hydrogen-like levels are missing, and such a donor or acceptor shows as charged across the gap. Nor is one in which the host breaks down at an extreme charge, by joining its anions with more holes than the parts bring or by further atoms leaving their sites, though most that have a milder charge's shape do count, as do most pairs with v_O at +2. Such states weren't searched in full. A state's energy is its cell's less the perfect cell's, with its electrons exchanged at the valence band's top and no reservoir for its atoms. Its nearest atoms are in Å from its middle. An atom's moment is the spin in its share of the cell, which can be a neighbour's dangling bond's. A small v is a vacancy.", "notes_with_values_in_HSE06_unless_they_name_another_method": ["Some of these results are doubtful; see the notes after them."], "band_gap_eV": {"HSE06": 3.65, "r2SCAN": 2.53}, "binding_energies": {"at_fixed_charge": [{"reaction": "Mg_Ti(+1) + H_i(+1) → Mg_Ti–H_i(+2)", "binding_eV": {"HSE06": 0.16, "r2SCAN": 0.17, "r2SCAN_in_the_large_cell": 0.18}}, {"reaction": "Mg_Ti(0) + H_i(+1) → Mg_Ti–H_i(+1)", "binding_eV": {"HSE06": 0.21, "r2SCAN": 0.29, "r2SCAN_in_the_large_cell": 0.29}}, {"reaction": "Mg_Ti(-2) + H_i(+1) → Mg_Ti–H_i(-1)", "binding_eV": {"HSE06": 0.41, "r2SCAN": 0.38, "r2SCAN_in_the_large_cell": 0.4}}], "by_fermi_level_in_HSE06": [{"fermi_level": "the host's own trapped hole's", "reaction": "Mg_Ti(+2) + H_i(+1) + e⁻ → Mg_Ti–H_i(+2)", "doubt": "Undecided, since in HSE06 it would move by -0.4 eV with the rearranged states that aren't counted.", "binding_eV": {"HSE06": 0.11}}, {"fermi_level": "mid-gap", "reaction": "Mg_Ti(-2) + H_i(+1) → Mg_Ti–H_i(-1)", "binding_eV": {"HSE06": 0.41}}, {"fermi_level": "the conduction band's bottom", "reaction": "Mg_Ti(-2) + H_i(+1) → Mg_Ti–H_i(-1)", "binding_eV": {"HSE06": 0.41}}], "between_neutral_defects_in_HSE06": {"binding_eV": {"HSE06": 2.7}, "with_their_carriers_in_the_crystal": ["H_i(+1)"]}}, "stable_charges_in_HSE06": [2, 1, -1], "charge_transition_levels": [{"transition": "(+2/+1)", "above_valence_band_eV": {"HSE06": 0.74, "r2SCAN": -0.03, "r2SCAN_in_the_large_cell": 0.0}, "below_conduction_band_in_HSE06_eV": 2.9}, {"transition": "(+1/-1)", "above_valence_band_eV": {"HSE06": 1.01, "r2SCAN": 0.22, "r2SCAN_in_the_large_cell": 0.21}, "below_conduction_band_in_HSE06_eV": 2.63}], "levels_of_metastable_charges_between": [{"transition": "(+1/0)", "above_valence_band_eV": {"HSE06": 1.15, "r2SCAN": 0.26}, "below_conduction_band_in_HSE06_eV": 2.49}, {"transition": "(0/-1)", "above_valence_band_eV": {"HSE06": 0.87, "r2SCAN": 0.18}, "below_conduction_band_in_HSE06_eV": 2.77}], "parts_alone": {"Mg_Ti": {"stable_charges_in_HSE06": [2, 1, 0, -2], "charge_transition_levels": [{"transition": "(+2/+1)", "above_valence_band_eV": {"HSE06": 0.56, "r2SCAN": -0.06}, "below_conduction_band_in_HSE06_eV": 3.09}, {"transition": "(+1/0)", "above_valence_band_eV": {"HSE06": 0.79, "r2SCAN": 0.1, "r2SCAN_in_the_large_cell": 0.11}, "below_conduction_band_in_HSE06_eV": 2.86}, {"transition": "(0/-2)", "above_valence_band_eV": {"HSE06": 1.11, "r2SCAN": 0.26, "r2SCAN_in_the_large_cell": 0.27}, "below_conduction_band_in_HSE06_eV": 2.54}], "levels_of_metastable_charges_between": [{"transition": "(0/-1)", "above_valence_band_eV": {"HSE06": 1.3, "r2SCAN": 0.29, "r2SCAN_in_the_large_cell": 0.29}, "below_conduction_band_in_HSE06_eV": 2.35}, {"transition": "(-1/-2)", "above_valence_band_eV": {"HSE06": 0.93, "r2SCAN": 0.23, "r2SCAN_in_the_large_cell": 0.24}, "below_conduction_band_in_HSE06_eV": 2.72}]}, "H_i": {"stable_charges_in_HSE06": [1], "charge_transition_levels": []}}, "states": [{"method": "HSE06", "charge": 2, "stable_for_fermi_levels_eV": [0.0, 0.74], "net_spin_μB": 1, "structure": "One Mg lies on a 6-fold site of Ti, with 5 O at 1.92 to 2.17 Å and 1 H at 2.45 Å. One H lies between the sites, with 1 O at 0.97 Å. Those two atoms are 2.45 Å apart. Of the host's other atoms, these have drawn together: O–O from 2.46 to 1.47 Å. Of the host's other atoms, these have drawn apart: O–Ti from 1.93 to 2.71 Å. Its largest moments, in μB, are 0.89 on O.", "energy_eV": {"HSE06": 561.073}, "of_which_Kumagai_Oba_correction_eV": 0.025, "nearest_atoms": ["Mg 0.98 0.73 -0.11", "H -0.98 -0.73 0.11", "O -0.96 0.22 0.28", "O 0.87 2.60 -0.58", "O 2.87 0.50 0.39", "O 0.94 0.63 -2.14", "O -2.87 -1.34 -0.55", "O 0.88 0.63 2.05", "O 0.92 -1.71 -0.80", "Ti -3.00 0.57 -0.16", "O -0.98 -3.24 0.35", "Ti -1.13 0.56 2.41", "O -0.92 -1.32 2.69"], "next_state_found": {"method": "HSE06", "higher_by_eV": {"HSE06": 0.15}, "net_spin_μB": 1, "structure": "One Mg lies 0.37 Å from a 6-fold site of Ti, with 6 O at 1.91 to 2.08 Å and 1 H at 2.29 Å. One H lies between the sites, with 1 O at 0.97 Å. Those two atoms are 2.29 Å apart. Of the host's other atoms, these have drawn together: O–O from 2.46 to 1.47 Å. Of the host's other atoms, these have drawn apart: Ti–O from 1.93 to 2.73 Å and Ti–O from 1.93 to 2.64 Å. Its largest moments, in μB, are 0.89 on O."}}, {"method": "HSE06", "charge": 1, "stable_for_fermi_levels_eV": [0.74, 1.01], "net_spin_μB": 0, "structure": "One Mg lies on a 6-fold site of Ti, with 5 O at 1.93 to 2.08 Å and 1 H at 2.44 Å. One H lies between the sites, with 1 O at 0.97 Å. Those two atoms are 2.44 Å apart. Of the host's other atoms, these have drawn together: O–O from 2.46 to 1.47 Å. Of the host's other atoms, these have drawn apart: O–Ti from 1.93 to 2.70 Å.", "energy_eV": {"HSE06": 561.818}, "of_which_Kumagai_Oba_correction_eV": -0.015, "nearest_atoms": ["Mg 0.97 0.74 -0.09", "H -0.97 -0.74 0.09", "O -0.96 0.22 0.25", "O 0.87 2.61 -0.57", "O 2.86 0.52 0.37", "O 0.94 0.64 -2.13", "O 0.89 0.61 1.98", "O -2.88 -1.34 -0.54", "O 0.93 -1.71 -0.79", "Ti -2.98 0.59 -0.11", "O -0.98 -3.22 0.37", "Ti -0.91 0.56 2.40", "O -0.99 -1.33 2.73"], "next_state_found": {"method": "HSE06", "higher_by_eV": {"HSE06": 0.04}, "net_spin_μB": 0, "structure": "One Mg lies on a 6-fold site of Ti, with 6 O at 1.94 to 2.37 Å and 1 H at 2.34 Å. One H lies between the sites, with 1 O at 0.97 Å. Those two atoms are 2.34 Å apart. Of the host's other atoms, these have drawn together: O–O from 2.79 to 1.44 Å. Of the host's other atoms, these have drawn apart: Ti–O from 1.93 to 2.67 Å."}}, {"method": "HSE06", "charge": 0, "stable_for_fermi_levels_eV": null, "net_spin_μB": 1, "structure": "One H lies between the sites, with 1 O at 0.97 Å. One Mg lies on a 6-fold site of Ti, with 6 O at 2.04 to 2.18 Å and 1 H at 2.55 Å. Those two atoms are 2.55 Å apart. Its largest moments, in μB, are 0.89 on O.", "energy_eV": {"HSE06": 562.971}, "of_which_Kumagai_Oba_correction_eV": 0}, {"method": "HSE06", "charge": -1, "stable_for_fermi_levels_eV": [1.01, 3.65], "net_spin_μB": 0, "structure": "One Mg lies on a 6-fold site of Ti, with 6 O at 2.01 to 2.12 Å and 1 H at 2.54 Å. One H lies between the sites, with 1 O at 0.97 Å. Those two atoms are 2.54 Å apart.", "energy_eV": {"HSE06": 563.845}, "of_which_Kumagai_Oba_correction_eV": 0.07, "nearest_atoms": ["Mg 0.00 -0.61 -1.11", "H 0.00 0.61 1.11", "O 0.00 -0.35 0.99", "O 0.00 -2.56 -1.58", "O 0.00 1.35 -1.58", "O 1.99 -0.65 -0.63", "O -1.99 -0.64 -0.63", "O 0.00 -0.61 -3.22", "O -1.93 1.28 1.69", "O 1.94 1.28 1.70", "Ti -2.06 -0.64 1.26", "Ti 2.05 -0.64 1.26", "O 0.00 3.09 0.85"], "next_state_found": {"method": "HSE06", "higher_by_eV": {"HSE06": 0.11}, "net_spin_μB": 0, "structure": "One Mg lies on a 6-fold site of Ti, with 6 O at 1.97 to 2.11 Å and 1 H at 2.30 Å. One H lies between the sites, with 1 O at 0.97 Å. Those two atoms are 2.30 Å apart."}}], "search": {"charges_tried": [-3, -2, -1, 0, 1, 2, 3], "r2SCAN_relaxations_in_the_small_cell": 395, "r2SCAN_relaxations_in_the_main_cell": 39, "HSE06_relaxations": 41}, "host_crystal": {"lattice": "relaxed in r²SCAN", "primitive_cell_Å": ["-3.7778 0.0000 0.0000", "0.0000 -3.7778 0.0000", "1.8889 1.8889 4.7916"], "atoms_Å": ["Ti 0.0000 -0.9445 1.1979", "Ti -1.8889 -0.9445 3.5937", "O 0.0000 -2.8334 0.7885", "O -1.8889 0.9445 4.0031", "O 0.0000 -0.9445 3.1843", "O -1.8889 -0.9445 1.6073"], "static_permittivity_in_r2SCAN_xx_yy_zz": [57.0, 57.0, 27.0], "supercells": {"small": {"atoms": 72, "nearest_image_Å": 9.6}, "main": {"atoms": 162, "nearest_image_Å": 12.8, "matrix": [[2, -1, 2], [1, -2, -2], [4, 1, 1]], "k_point": [0.23, -0.23, -0.208]}, "large": {"atoms": 324, "nearest_image_Å": 16.5}}}, "notes_on_the_results": {"notes_with_values_in_HSE06_unless_they_name_another_method": ["Mg_Ti–H_i(+2) has more bonds between the host's anions than at -1, so its further holes may be held by the rearranged host as much as by the defect.", "Mg_Ti–H_i(+1) has more bonds between the host's anions than at -1, so its further holes may be held by the rearranged host as much as by the defect.", "Mg_Ti–H_i(+2) has a state in which atoms of the host have joined or left their sites to take the further holes, which isn't counted. It would lie under the less positive charges for a Fermi level below 1.21 eV. The state that is given lies 0.86 eV above it.", "Mg_Ti–H_i(+3) has a state in which atoms of the host have joined or left their sites to take the further holes, which isn't counted. It would lie under the less positive charges for a Fermi level below 1.08 eV.", "Mg_Ti(+2) has more bonds between the host's anions than at -2, so its further holes may be held by the rearranged host as much as by the defect.", "Mg_Ti(+1) has more bonds between the host's anions than at -2, so its further holes may be held by the rearranged host as much as by the defect.", "Mg_Ti(+1) has a state in which atoms of the host have joined or left their sites to take the further holes, which isn't counted. It would lie under the less positive charges for a Fermi level below 1.26 eV. The state that is given lies 0.76 eV above it.", "Mg_Ti(+2) has a state in which atoms of the host have joined or left their sites to take the further holes, which isn't counted. It would lie under the less positive charges for a Fermi level below 1.14 eV. The state that is given lies 1.00 eV above it.", "Mg_Ti(+3) has a state in which atoms of the host have joined or left their sites to take the further holes, which isn't counted. It would lie under the less positive charges for a Fermi level below 1.11 eV.", "Mg_Ti(+4) has a state in which atoms of the host have joined or left their sites to take the further holes, which isn't counted. It would lie under the less positive charges for a Fermi level below 0.94 eV.", "In HSE06 the host traps a hole by itself, 0.51 eV from the band's edge, so a further one that a defect holds no more than 0.05 eV deeper isn't counted."]}, "run_times": ["search of many r²SCAN relaxations, four at a time, in the small cell, 11 runs (72 to 73 atoms): 795 to 2,313 s each on 16 vCPUs (AMD EPYC).", "r²SCAN relaxation, in the main cell, 40 runs: 55 to 506 s each on 8 vCPUs (AMD EPYC, Intel Xeon).", "HSE06 band edges, in the primitive cell (6 atoms): 9 s on 32 vCPUs (AMD EPYC).", "r²SCAN band edges, in the primitive cell, 2 runs (6 atoms): 6 to 23 s each on 32 vCPUs (AMD EPYC).", "HSE06 relaxation, in the main cell, 41 runs: 6 to 26 s each on one H100.", "r²SCAN relaxation, in the large cell, 4 runs: 5 to 15 s each on one H100."]}